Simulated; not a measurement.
{"formula": "Ca2Co5B4", "space_group": "Fmmm", "property": "optical response and colour of a metal", "method": {"name": "r²SCAN", "program": "dft", "known_error": "In our tests on 21 metals, its reflectance near 633 nm missed the measured one by 4 percentage points in the median, but by 19 to 28 in copper, TiN and AuAl₂, and in an earlier test by 38 in VN."}, "notes": ["The spectrum is that of independent particles, without local fields or spin–orbit coupling. The free electrons' damping isn't calculated, but taken as 0.1 eV. The transitions between bands are smeared by 0.1 eV, and their lifetimes, which would smooth peaks and dips, are left out.", "A reflectance is a flat surface's at normal incidence, and the colour is that of its mirror reflection in daylight. They and ε are means over polarisations. The film is free-standing and has that mean ε, and the sunlight is AM1.5G. The sphere is far smaller than the wavelength, and a value for a range is a mean over photon energy.", "These are the figures of the magnetic order that is given, and can change much with that order. The plasma energy and colour can be far off if the moments are false.", "The lowest plasmon is taken as the first energy at which ε₁ rises through zero with an ε₂ under 2, or under 5 if that zero is sharp. The strongest peak of energy loss can lie far higher. Over 8 eV ε₁ often grazes zero, so the plasmon can be many eV wide, and another zero could have counted. Its energy hasn't been tested against measurement.", "The remaining notes are on the crystal's structure and ground state.", "r²SCAN puts the magnetic metals Cr, Fe and Co too low in energy beside many of their compounds, so one that has been made can seem unstable, most of all where that element is among its competing phases."], "caution": "The crystal's structure or ground state is in some doubt; see the notes after the results.", "values": {"unscreened_plasma_energy_of_free_electrons_eV": 2.94, "least_unscreened_plasma_energy_over_polarisations_eV": 2.7, "polarisation_of_plasmon_and_onset": "along c", "lowest_plasmon_eV": 16.41, "interband_onset_eV": null, "reflectance_percent": {"450 nm": 43, "550 nm": 50, "633 nm": 48, "650 nm": 48}, "permittivity_at_633_nm": {"ε1": 1.1, "ε2": 16}, "interband_ε2": {"0.5 eV": 31, "0.75 eV": 28, "1 eV": 26, "1.25 eV": 36, "1.5 eV": 24, "2 eV": 16, "3 eV": 9.6, "5 eV": 7.0}, "colour_CIELAB": {"L*": 75, "a*": -2, "b*": 6, "C*": 7}, "sunlight_absorbed_by_an_opaque_piece_percent": 48, "daylight_through_a_10_nm_film_percent": 30, "width_of_hyperbolic_range_eV": 0.0, "absorption_of_a_small_sphere_in_water_um2_per_um3": {"400 to 700 nm": 20, "700 to 1350 nm": 5.5}, "mean_interband_ε2_from_800_to_2500_nm": 29}, "structure": {"cell": {"a": 5.068, "b": 9.309, "c": 10.447}, "sites": [["Ca", "8i", 0, 0, 0.3551], ["Co", "4a", 0, 0, 0], ["Co", "8e", 0.25, 0.25, 0], ["Co", "8f", 0.25, 0.25, 0.25], ["B", "16m", 0, 0.162, 0.1287]], "relaxed_in": "r²SCAN", "starting_structure": "a calculated one from the Open Quantum Materials Database"}, "ground_state": {"method": "r²SCAN", "program": "dft", "energy_above_hull_meV_per_atom": 33, "magnetic_order": "ferromagnetic", "kind_of_order_is_decided_in_this_method": false}, "notes_on_the_results": {"notes": ["The free electrons' plasma energy is 2.94 eV (3.0 along a, 2.7 along b and 3.1 along c). The plasmon is given for light polarised along c, where the crystal conducts best. That polarisation's ε₁ first rises through zero at 0.58 eV, but with an ε₂ of 27 that is too damped to count as a plasmon. The lowest zero that is sharp, or has little loss, is the plasmon at 16.41 eV.", "Up to 8 eV, the mean ε₂ of the transitions between bands has a local peak of 36 at 1.2 eV. For light polarised along c, the ε₂ of the transitions between bands is already over 1 at 0.3 eV, the lowest energy that is looked at, so no onset is given. A clear window, in which it stays under 1 just above the plasmon, is looked for only where the plasmon lies under 5 eV.", "At 633 nm, by axis, ε is 3.3 + 12i along a, −0.47 + 15i along b and 0.52 + 20i along c. Depending on the polarisation, it reflects 42% along a, 50% along b and 53% along c, a contrast of 12 points by the unrounded values.", "The absorption of a small sphere of it in water has no strong, clear peak between 0.5 and 5 eV, but rises to 55 μm² per μm³ by 5 eV. The sphere's plasmon needs ε₁ near −3.5 and a small ε₂.", "From 1.79 eV to 3.13 eV, ε₁ is negative for one polarisation and positive for another, and that is the widest of several such stretches. But to count as hyperbolic it has to be larger in size than ε₂ in both, and no such range is 0.05 eV wide. Within that stretch it comes nearest at 2.25 eV, where ε is 3.4 + 15i along a, −2.5 + 12i along b and −2.8 + 17i along c.", "The remaining notes are on the crystal's structure and ground state.", "DFT often gives a metal weak moments that the real one lacks, so this one's may not be real."]}, "run_times": {"this_property": ["r²SCAN single point with independent-particle optics (11 atoms, 768 k-points, 384-point k-mesh for the optics, 135 bands, k·p interpolation between the k-points, spin-polarised): 93 s on 16 vCPUs (AMD EPYC)."]}}